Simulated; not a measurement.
{"formula": "InSb2S4I", "space_group": "C2/m", "property": "Bader charges", "method": {"name": "r²SCAN+rVV10, with Bader's analysis of the density", "program": "our DFT code", "known_error": "In our tests on over 100 crystals, our DFT code's and VASP's mean charges of an element differed by 0.01 e in the median, and by about 0.3 e at most, in perchlorates, where our DFT code's match a calculation with all the electrons."}, "notes": ["Sites are numbered by element in the order of the structure's list, and are given only where an element's atoms differ by 0.05 e or more.", "A Bader charge is not an oxidation state: in a salt it's usually smaller, and in an alloy it also counts how the atoms share the space.", "Our own script averages the atoms' charges, and gives any maximum of the density on a bond between two like atoms of a non-metal or metalloid to those atoms.", "The values leave out spin–orbit coupling.", "The remaining notes are on the crystal's structure and ground state.", "Without spin–orbit coupling, a narrow gap in r²SCAN+rVV10 of a compound of Sb, Te, Hg or Tl can be too wide as well as too narrow.", "With spin–orbit coupling a gap in r²SCAN+rVV10 is usually too narrow, so it needn't be nearer the real one than the gap without."], "structure": {"cell": {"a": 12.59, "b": 3.851, "c": 9.307, "beta": 115.44}, "sites": [["In", "2a", 0, 0, 0], ["Sb", "4i", 0.217, 0, 0.7641], ["S", "4i", 0.1665, 0, 0.2903], ["S", "4i", 0.3781, 0, 0.0545], ["I", "2d", 0, 0.5, 0.5]], "relaxed_in": "r²SCAN+rVV10", "starting_structure": "a calculated one, made by putting other elements into a structure from the Materials Project or the Crystallography Open Database and relaxing it with the learned potential PET-OMat"}, "values": {"mean_charges_e": {"In": 1.43, "Sb": 1.26, "S": -0.87, "I": -0.48}, "charges_of_unlike_sites_e": {"S1": -0.81, "S2": -0.93}, "mean_basin_volumes_Å3": {"In": 15.1, "Sb": 21.5, "S": 26.3, "I": 40.2}}, "ground_state": {"method": "r²SCAN+rVV10", "program": "our DFT code", "energy_above_hull_meV_per_atom": 35, "magnetic_order": "none"}, "run_times": {"this_property": ["Our DFT code, r²SCAN+rVV10 single point with Bader charges (8 atoms, 225 k-points): 38 s on 4 vCPUs (Intel Xeon)."]}}